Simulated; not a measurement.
{"formula": "Pt2VSe3", "space_group": "P2_1/m", "property": "band gap", "method": {"name": "HSE06, without phonons or spin–orbit coupling", "program": "dft", "known_error": "In our tests HSE06 left no gap in two magnets that are measured to have one of about 1 eV or more."}, "notes": ["The calculation keeps the crystal's symmetry, so it could miss a gap that needs orbitals or charges to order, or atoms to pair.", "The remaining notes are on the crystal's structure and ground state.", "Without a U, r²SCAN+rVV10 can turn an insulating sulfide or selenide with moments into a metal, as r²SCAN did GaV₄S₈ in our tests, though most such metals had no gap in HSE06 either.", "r²SCAN+rVV10 can give a metal moments that are too large, or that the real one lacks, and can choose the wrong order."], "caution": "The crystal's structure or ground state is in some doubt; see the notes after the results.", "structure": {"cell": {"a": 7.205, "b": 3.577, "c": 10.526, "beta": 112.66}, "sites": [["Pt", "2e", 0.0767, 0.25, 0.4389], ["Pt", "2e", 0.5032, 0.25, 0.0948], ["V", "2e", 0.2641, 0.25, 0.705], ["Se", "2e", 0.6302, 0.25, 0.8089], ["Se", "2e", 0.674, 0.25, 0.4752], ["Se", "2e", 0.8788, 0.25, 0.1829]], "relaxed_in": "r²SCAN+rVV10", "starting_structure": "a guess, made by putting other elements into a known structure and scaling its cell"}, "values": {"band_gap_eV": 0.0}, "ground_state": {"method": "r²SCAN+rVV10", "program": "dft", "energy_above_hull_meV_per_atom": 258, "band_gap_eV": 0.0, "band_gap_with_spin_orbit_eV": 0.0, "magnetic_order": "antiferromagnetic"}, "notes_on_the_results": {"notes": ["The remaining notes are on the crystal's structure and ground state.", "The crystal's relaxation moved far from the starting structure."]}, "run_times": {"this_property": ["HSE06 single point with band energies, 2 runs (24 atoms, 30 k-points, bands at 13 k-points, spin-polarised): 2.6 min each on 32 vCPUs (AMD EPYC).", "PBEsol+U single point, 4 runs (24 atoms, 6 k-points, spin-polarised): 14 to 31 s each on 4 vCPUs (Intel Xeon), summing to 77 s.", "PBEsol+U search for the lowest filling of the orbitals (24 atoms, 6 k-points, spin-polarised, light settings): 17 min on 4 vCPUs (Intel Xeon).", "Together these used 4.0 vCPU-hours."]}}